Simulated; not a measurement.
{"material": "monolayer HfS₂ on graphite", "family": "contacts to monolayer semiconductors", "design": {"channel": "HfS2", "contact": "graphite", "face": null}, "system": "monolayer HfS₂ on graphite", "channel": "HfS₂", "contact": "graphite", "contact_structure": "Bernal", "contact_face": "(0001)", "method": "One unstrained sheet on a slab of the contact, relaxed in r²SCAN+rVV10 by our DFT code, with 0.1 eV of Gaussian smearing, from a structure that the learned potential PET-MAD had chosen and relaxed. The free sheet's HSE06 band edges, with spin–orbit shifts from r²SCAN in VASP, are placed by the electrostatic potential at the sheet's innermost atoms. The values are the cells' weighted mean.", "check_against_measurements": {"summary": "Against published spectra of 18 monolayers on clean conductors (such as those of Bruix et al.), hole barriers were 0.20 eV off (root mean square, and 0.64 at worst), and the change from one channel to another 0.13 eV off, while three monolayer transistors' electron barriers (Xing et al. and Liu et al.) were 0.16 to 0.63 eV under the calculated ones. The change from one contact to another is much less sure: in those spectra it was 0.23 eV off, no better than predicting no change (0.20), and in devices, mostly of thicker flakes that were calculated as one sheet, it was 0.34 eV off against 0.42, a gain that rests on one laboratory's series, with only 5 of 14 large calculated changes measured at half their size or more. One more measured contact gave no result, as its relaxation didn't settle. A later comparison, with one spectrum each of MoSSe, WSSe, PtTe₂, phosphorene, arsenene and PbI₂ (such as that of Sakano et al.), was worse: their hole barriers were 0.38 eV off (0.73 for phosphorene), and a change of channel 0.41 eV, against 0.73 for predicting none. Beyond those, only the dichalcogenides of Mo and W, PtSe₂, InSe and GaSe were compared. The other properties, the metallic compounds and most of the other contacts weren't.", "properties": {"electron barrier": {"bar": "missed, with an error of 0.23 eV in a change of contact in spectra, against 0.20 for predicting no change, though it met the bar in devices and, over all the spectra, for a change of channel", "least_change_taken_as_resolved": "0.45 eV"}, "hole barrier": {"bar": "missed, with an error of 0.23 eV in a change of contact in spectra, against 0.20 for predicting no change, though it met the bar in devices and, over all the spectra, for a change of channel", "least_change_taken_as_resolved": "0.45 eV"}}, "failed": {"a barrier's change between two contacts, against spectra": "an error in a change of 0.23 eV, against a bar of 0.40 and 0.20 for predicting no change, though it beat that against devices"}}, "limits": "This is an ideal, clean and static contact to an undoped sheet, unlike a metal that is evaporated straight onto one. The free sheet's edges are moved rigidly, which leaves out the contact's screening of the gap and the mixing of their states. Barriers read from transistors can be far lower. Only Fe, Co and Ni have spin, and no charge density wave is looked for. The sheet can shift one thin slab's work function by up to about 0.3 eV.", "definitions": "The electron barrier is the sheet's conduction edge less the Fermi level, and the hole barrier the Fermi level less its valence edge. The spacing is between the two facing planes of atoms. The work of separation parts the two without letting either relax.", "free_sheet": {"lattice_A": [3.633, 3.633], "ionisation_energy_eV": 6.946, "electron_affinity_eV": 4.893}, "values": {"electron_barrier_eV": 0.249, "hole_barrier_eV": 1.804, "work_function_of_slab_underside_eV": 4.335, "vacuum_level_change_on_adding_sheet_eV": 0.796, "rigid_work_of_separation_J_per_m2": 0.305, "spacing_between_outer_planes_A": 3.368}, "cells": [{"contact_thickness": "3 layers", "contact_strains": [-0.0134, -0.0134], "area_A2": 45.73, "weight": 0.58, "values": {"electron_barrier_eV": 0.248, "hole_barrier_eV": 1.806, "work_function_of_slab_underside_eV": 4.226, "vacuum_level_change_on_adding_sheet_eV": 0.903, "rigid_work_of_separation_J_per_m2": 0.314, "spacing_between_outer_planes_A": 3.356}, "largest_force_eV_per_A": 0.004, "structure_from_learned_potential": {"cell_A": [[7.266, 0.0, 0.0], [-3.633, 6.293, 0.0], [0.0, 0.0, 27.628]], "symbols": ["Hf", "S", "S", "Hf", "S", "S", "Hf", "S", "S", "Hf", "S", "S", "C", "C", "C", "C", "C", "C", "C", "C", "C", "C", "C", "C", "C", "C", "C", "C", "C", "C", "C", "C", "C", "C", "C", "C", "C", "C", "C", "C", "C", "C", "C", "C", "C", "C", "C", "C", "C", "C", "C", "C", "C", "C", "C", "C", "C", "C", "C", "C", "C", "C", "C", "C", "C", "C"], "positions_A": [[0.916, 5.056, 19.204], [0.917, 7.157, 20.628], [2.732, 6.107, 17.755], [-0.9, 8.204, 19.202], [-0.899, 10.303, 20.628], [0.918, 9.253, 17.754], [4.549, 5.058, 19.2], [4.549, 7.157, 20.627], [6.369, 6.106, 17.76], [2.732, 8.204, 19.2], [2.732, 10.303, 20.627], [4.55, 9.253, 17.756], [4.878, 0.009, 14.343], [3.667, 2.106, 14.347], [2.456, 0.009, 14.334], [2.456, 4.204, 14.339], [1.245, 2.106, 14.339], [0.034, 0.009, 14.339], [0.034, 4.205, 14.345], [6.09, 2.106, 14.355], [4.878, 4.204, 14.348], [2.456, 5.603, 14.337], [4.878, 1.407, 14.351], [0.034, 5.603, 14.34], [3.667, 3.505, 14.346], [2.456, 1.408, 14.338], [-2.388, 5.602, 14.339], [1.245, 3.505, 14.338], [0.034, 1.407, 14.345], [-1.177, 3.505, 14.354], [4.844, 0.0, 10.74], [3.633, 2.098, 10.74], [2.422, 0.0, 10.74], [2.422, 4.195, 10.74], [1.211, 2.098, 10.74], [0.0, 0.0, 10.74], [0.0, 4.195, 10.74], [6.055, 2.098, 10.74], [4.844, 4.195, 10.74], [1.211, 4.894, 10.74], [3.633, 0.699, 10.74], [-1.211, 4.894, 10.74], [2.422, 2.797, 10.74], [1.211, 0.699, 10.74], [3.633, 4.894, 10.74], [0.0, 2.797, 10.74], [6.055, 0.699, 10.74], [4.844, 2.797, 10.74], [4.844, 0.0, 7.0], [3.633, 2.098, 7.0], [2.422, 0.0, 7.0], [2.422, 4.195, 7.0], [1.211, 2.098, 7.0], [0.0, 0.0, 7.0], [0.0, 4.195, 7.0], [6.055, 2.098, 7.0], [4.844, 4.195, 7.0], [2.422, 5.594, 7.0], [4.844, 1.398, 7.0], [0.0, 5.594, 7.0], [3.633, 3.496, 7.0], [2.422, 1.398, 7.0], [-2.422, 5.594, 7.0], [1.211, 3.496, 7.0], [0.0, 1.398, 7.0], [-1.211, 3.496, 7.0]]}, "structure_after_dft": {"cell_A": [[7.266, 0.0, 0.0], [-3.633, 6.293, 0.0], [0.0, 0.0, 27.628]], "symbols": ["Hf", "S", "S", "Hf", "S", "S", "Hf", "S", "S", "Hf", "S", "S", "C", "C", "C", "C", "C", "C", "C", "C", "C", "C", "C", "C", "C", "C", "C", "C", "C", "C", "C", "C", "C", "C", "C", "C", "C", "C", "C", "C", "C", "C", "C", "C", "C", "C", "C", "C", "C", "C", "C", "C", "C", "C", "C", "C", "C", "C", "C", "C", "C", "C", "C", "C", "C", "C"], "positions_A": [[0.919, 5.058, 18.905], [0.919, 7.156, 20.339], [2.736, 6.108, 17.461], [-0.897, 8.205, 18.904], [-0.897, 10.302, 20.338], [0.92, 9.253, 17.462], [4.553, 5.058, 18.904], [4.553, 7.156, 20.339], [6.37, 6.107, 17.461], [2.736, 8.205, 18.904], [2.736, 10.302, 20.34], [4.552, 9.254, 17.461], [4.869, 0.01, 14.104], [3.658, 2.108, 14.11], [2.447, 0.01, 14.096], [2.447, 4.205, 14.1], [1.236, 2.108, 14.1], [0.024, 0.01, 14.1], [0.025, 4.205, 14.105], [6.08, 2.108, 14.12], [4.869, 4.206, 14.11], [2.447, 5.604, 14.099], [4.869, 1.408, 14.116], [0.024, 5.604, 14.099], [3.658, 3.506, 14.108], [2.447, 1.408, 14.1], [-2.398, 5.604, 14.1], [1.236, 3.506, 14.099], [0.025, 1.408, 14.108], [-1.186, 3.506, 14.117], [4.844, 0.0, 10.762], [3.633, 2.098, 10.762], [2.422, 0.0, 10.762], [2.422, 4.195, 10.762], [1.211, 2.098, 10.762], [0.0, 0.0, 10.762], [0.0, 4.195, 10.762], [6.055, 2.098, 10.762], [4.844, 4.195, 10.762], [1.211, 4.894, 10.762], [3.633, 0.699, 10.762], [-1.211, 4.894, 10.762], [2.422, 2.797, 10.762], [1.211, 0.699, 10.762], [3.633, 4.894, 10.762], [0.0, 2.797, 10.762], [6.055, 0.699, 10.762], [4.844, 2.797, 10.762], [4.844, 0.0, 7.413], [3.633, 2.098, 7.413], [2.422, 0.0, 7.413], [2.422, 4.195, 7.413], [1.211, 2.098, 7.413], [0.0, 0.0, 7.413], [0.0, 4.195, 7.413], [6.055, 2.098, 7.413], [4.844, 4.195, 7.413], [2.422, 5.594, 7.413], [4.844, 1.398, 7.413], [0.0, 5.594, 7.413], [3.633, 3.496, 7.413], [2.422, 1.398, 7.413], [-2.422, 5.594, 7.413], [1.211, 3.496, 7.413], [0.0, 1.398, 7.413], [-1.211, 3.496, 7.413]]}}, {"contact_thickness": "3 layers", "contact_strains": [0.0185, 0.0185], "area_A2": 102.89, "weight": 0.42, "values": {"electron_barrier_eV": 0.251, "hole_barrier_eV": 1.802, "work_function_of_slab_underside_eV": 4.487, "vacuum_level_change_on_adding_sheet_eV": 0.649, "rigid_work_of_separation_J_per_m2": 0.292, "spacing_between_outer_planes_A": 3.383}, "largest_force_eV_per_A": 0.004, "structure_from_learned_potential": {"cell_A": [[10.9, 0.0, 0.0], [-5.45, 9.439, 0.0], [0.0, 0.0, 27.664]], "symbols": ["Hf", "S", "S", "Hf", "S", "S", "Hf", "S", "S", "Hf", "S", "S", "Hf", "S", "S", "Hf", "S", "S", "Hf", "S", "S", "Hf", "S", "S", "Hf", "S", "S", "C", "C", "C", "C", "C", "C", "C", "C", "C", "C", "C", "C", "C", "C", "C", "C", "C", "C", "C", "C", "C", "C", "C", "C", "C", "C", "C", "C", "C", "C", "C", "C", "C", "C", "C", "C", "C", "C", "C", "C", "C", "C", "C", "C", "C", "C", "C", "C", "C", "C", "C", "C", "C", "C", "C", "C", "C", "C", "C", "C", "C", "C", "C", "C", "C", "C", "C", "C", "C", "C", "C", "C", "C", "C", "C", "C", "C", "C", "C", "C", "C", "C", "C", "C", "C", "C", "C", "C", "C", "C", "C", "C", "C", "C", "C", "C", "C", "C", "C", "C", "C", "C", "C", "C", "C", "C", "C", "C", "C", "C", "C", "C", "C", "C"], "positions_A": [[5.46, 3.569, 19.238], [5.458, 5.67, 20.664], [7.278, 4.619, 17.799], [3.643, 6.717, 19.233], [3.64, 8.817, 20.659], [5.462, 7.765, 17.793], [1.826, 9.865, 19.229], [1.828, 11.96, 20.662], [3.647, 10.916, 17.792], [9.095, 3.57, 19.24], [9.098, 5.672, 20.661], [10.913, 4.614, 17.791], [7.276, 6.715, 19.239], [7.278, 8.816, 20.662], [9.09, 7.762, 17.789], [5.459, 9.862, 19.237], [5.462, 11.962, 20.664], [7.276, 10.911, 17.796], [12.728, 3.569, 19.237], [12.726, 5.672, 20.658], [14.546, 4.618, 17.794], [10.911, 6.716, 19.227], [10.912, 8.815, 20.655], [12.731, 7.768, 17.784], [9.094, 9.86, 19.232], [9.094, 11.959, 20.662], [10.907, 10.915, 17.789], [-3.14, 8.464, 14.35], [-2.853, 5.98, 14.349], [-0.845, 7.47, 14.343], [1.163, 8.96, 14.346], [-0.559, 4.986, 14.345], [1.45, 6.476, 14.346], [3.458, 7.967, 14.349], [-0.272, 2.502, 14.352], [1.736, 3.992, 14.348], [3.744, 5.483, 14.348], [5.752, 6.973, 14.347], [0.015, 0.018, 14.348], [2.023, 1.508, 14.346], [4.031, 2.999, 14.351], [6.039, 4.489, 14.349], [4.318, 0.514, 14.347], [6.326, 2.005, 14.347], [8.333, 3.495, 14.35], [8.62, 1.011, 14.346], [1.45, 0.183, 14.348], [-3.713, 7.139, 14.35], [-1.705, 8.63, 14.345], [5.752, 0.68, 14.345], [-1.418, 6.145, 14.347], [0.589, 7.635, 14.344], [2.597, 9.126, 14.348], [-1.132, 3.661, 14.35], [0.876, 5.152, 14.345], [2.884, 6.642, 14.349], [4.891, 8.132, 14.346], [10.055, 1.177, 14.348], [1.163, 2.668, 14.349], [3.17, 4.158, 14.347], [5.179, 5.648, 14.35], [3.458, 1.674, 14.349], [5.465, 3.164, 14.351], [7.474, 4.655, 14.346], [7.759, 2.17, 14.348], [-3.155, 8.446, 10.706], [-2.868, 5.962, 10.706], [-0.86, 7.452, 10.706], [1.147, 8.943, 10.706], [-0.574, 4.968, 10.706], [1.434, 6.458, 10.706], [3.442, 7.949, 10.706], [-0.287, 2.484, 10.706], [1.721, 3.974, 10.706], [3.729, 5.465, 10.706], [5.737, 6.955, 10.706], [0.0, 0.0, 10.706], [2.008, 1.49, 10.706], [4.016, 2.981, 10.706], [6.024, 4.471, 10.706], [4.302, 0.497, 10.706], [6.31, 1.987, 10.706], [8.318, 3.478, 10.706], [8.605, 0.994, 10.706], [2.868, 0.331, 10.706], [-2.295, 7.287, 10.706], [-0.287, 8.777, 10.706], [7.171, 0.828, 10.706], [0.0, 6.293, 10.706], [2.008, 7.783, 10.706], [4.016, 9.274, 10.706], [0.287, 3.809, 10.706], [2.295, 5.299, 10.706], [4.302, 6.79, 10.706], [-4.589, 8.28, 10.706], [0.574, 1.325, 10.706], [2.582, 2.815, 10.706], [4.589, 4.306, 10.706], [6.597, 5.796, 10.706], [4.876, 1.822, 10.706], [6.884, 3.312, 10.706], [-2.008, 4.802, 10.706], [9.179, 2.318, 10.706], [-3.155, 8.446, 7.0], [-2.868, 5.962, 7.0], [-0.86, 7.452, 7.0], [1.147, 8.943, 7.0], [-0.574, 4.968, 7.0], [1.434, 6.458, 7.0], [3.442, 7.949, 7.0], [-0.287, 2.484, 7.0], [1.721, 3.974, 7.0], [3.729, 5.465, 7.0], [5.737, 6.955, 7.0], [0.0, 0.0, 7.0], [2.008, 1.49, 7.0], [4.016, 2.981, 7.0], [6.024, 4.471, 7.0], [4.302, 0.497, 7.0], [6.31, 1.987, 7.0], [8.318, 3.478, 7.0], [8.605, 0.994, 7.0], [1.434, 0.166, 7.0], [-3.729, 7.121, 7.0], [-1.721, 8.611, 7.0], [5.737, 0.662, 7.0], [-1.434, 6.127, 7.0], [0.574, 7.618, 7.0], [2.582, 9.108, 7.0], [-1.147, 3.643, 7.0], [0.86, 5.134, 7.0], [2.868, 6.624, 7.0], [4.876, 8.115, 7.0], [10.039, 1.159, 7.0], [1.147, 2.65, 7.0], [3.155, 4.14, 7.0], [5.163, 5.63, 7.0], [3.442, 1.656, 7.0], [5.45, 3.146, 7.0], [7.458, 4.637, 7.0], [7.744, 2.153, 7.0]]}, "structure_after_dft": {"cell_A": [[10.9, 0.0, 0.0], [-5.45, 9.439, 0.0], [0.0, 0.0, 27.664]], "symbols": ["Hf", "S", "S", "Hf", "S", "S", "Hf", "S", "S", "Hf", "S", "S", "Hf", "S", "S", "Hf", "S", "S", "Hf", "S", "S", "Hf", "S", "S", "Hf", "S", "S", "C", "C", "C", "C", "C", "C", "C", "C", "C", "C", "C", "C", "C", "C", "C", "C", "C", "C", "C", "C", "C", "C", "C", "C", "C", "C", "C", "C", "C", "C", "C", "C", "C", "C", "C", "C", "C", "C", "C", "C", "C", "C", "C", "C", "C", "C", "C", "C", "C", "C", "C", "C", "C", "C", "C", "C", "C", "C", "C", "C", "C", "C", "C", "C", "C", "C", "C", "C", "C", "C", "C", "C", "C", "C", "C", "C", "C", "C", "C", "C", "C", "C", "C", "C", "C", "C", "C", "C", "C", "C", "C", "C", "C", "C", "C", "C", "C", "C", "C", "C", "C", "C", "C", "C", "C", "C", "C", "C", "C", "C", "C", "C", "C", "C"], "positions_A": [[5.461, 3.573, 18.941], [5.461, 5.671, 20.376], [7.278, 4.621, 17.5], [3.646, 6.72, 18.939], [3.644, 8.817, 20.374], [5.463, 7.769, 17.499], [1.828, 9.866, 18.936], [1.828, 11.962, 20.375], [3.646, 10.916, 17.498], [9.095, 3.572, 18.941], [9.097, 5.671, 20.375], [10.913, 4.619, 17.498], [7.279, 6.718, 18.941], [7.278, 8.816, 20.376], [9.093, 7.766, 17.497], [5.462, 9.866, 18.941], [5.462, 11.964, 20.376], [7.278, 10.914, 17.499], [12.729, 3.573, 18.941], [12.729, 5.671, 20.374], [14.546, 4.621, 17.499], [10.912, 6.718, 18.936], [10.912, 8.816, 20.372], [12.73, 7.768, 17.495], [9.094, 9.865, 18.939], [9.095, 11.962, 20.376], [10.91, 10.916, 17.497], [-3.142, 8.461, 14.117], [-2.855, 5.977, 14.116], [-0.847, 7.467, 14.113], [1.16, 8.958, 14.115], [-0.56, 4.983, 14.113], [1.447, 6.473, 14.116], [3.456, 7.964, 14.117], [-0.274, 2.499, 14.118], [1.734, 3.99, 14.114], [3.742, 5.48, 14.113], [5.75, 6.97, 14.113], [0.013, 0.015, 14.114], [2.021, 1.506, 14.111], [4.029, 2.996, 14.118], [6.037, 4.486, 14.114], [4.316, 0.512, 14.114], [6.324, 2.002, 14.114], [8.331, 3.493, 14.115], [8.618, 1.008, 14.112], [1.448, 0.181, 14.115], [-3.716, 7.136, 14.118], [-1.708, 8.627, 14.114], [5.75, 0.677, 14.113], [-1.421, 6.142, 14.116], [0.587, 7.633, 14.116], [2.595, 9.124, 14.116], [-1.134, 3.658, 14.117], [0.874, 5.149, 14.114], [2.882, 6.639, 14.117], [4.889, 8.13, 14.113], [10.053, 1.174, 14.115], [1.161, 2.665, 14.116], [3.168, 4.155, 14.113], [5.176, 5.646, 14.116], [3.455, 1.671, 14.116], [5.463, 3.162, 14.118], [7.471, 4.652, 14.111], [7.758, 2.168, 14.115], [-3.155, 8.446, 10.759], [-2.868, 5.962, 10.759], [-0.86, 7.452, 10.759], [1.147, 8.943, 10.759], [-0.574, 4.968, 10.759], [1.434, 6.458, 10.759], [3.442, 7.949, 10.759], [-0.287, 2.484, 10.759], [1.721, 3.974, 10.759], [3.729, 5.465, 10.759], [5.737, 6.955, 10.759], [0.0, 0.0, 10.759], [2.008, 1.49, 10.759], [4.016, 2.981, 10.759], [6.024, 4.471, 10.759], [4.302, 0.497, 10.759], [6.31, 1.987, 10.759], [8.318, 3.478, 10.759], [8.605, 0.994, 10.759], [2.868, 0.331, 10.759], [-2.295, 7.287, 10.759], [-0.287, 8.777, 10.759], [7.171, 0.828, 10.759], [0.0, 6.293, 10.759], [2.008, 7.783, 10.759], [4.016, 9.274, 10.759], [0.287, 3.809, 10.759], [2.295, 5.299, 10.759], [4.302, 6.79, 10.759], [-4.589, 8.28, 10.759], [0.574, 1.325, 10.759], [2.582, 2.815, 10.759], [4.589, 4.306, 10.759], [6.597, 5.796, 10.759], [4.876, 1.822, 10.759], [6.884, 3.312, 10.759], [-2.008, 4.802, 10.759], [9.179, 2.318, 10.759], [-3.155, 8.446, 7.389], [-2.868, 5.962, 7.389], [-0.86, 7.452, 7.389], [1.147, 8.943, 7.389], [-0.574, 4.968, 7.389], [1.434, 6.458, 7.389], [3.442, 7.949, 7.389], [-0.287, 2.484, 7.389], [1.721, 3.974, 7.389], [3.729, 5.465, 7.389], [5.737, 6.955, 7.389], [0.0, 0.0, 7.389], [2.008, 1.49, 7.389], [4.016, 2.981, 7.389], [6.024, 4.471, 7.389], [4.302, 0.497, 7.389], [6.31, 1.987, 7.389], [8.318, 3.478, 7.389], [8.605, 0.994, 7.389], [1.434, 0.166, 7.389], [-3.729, 7.121, 7.389], [-1.721, 8.611, 7.389], [5.737, 0.662, 7.389], [-1.434, 6.127, 7.389], [0.574, 7.618, 7.389], [2.582, 9.108, 7.389], [-1.147, 3.643, 7.389], [0.86, 5.134, 7.389], [2.868, 6.624, 7.389], [4.876, 8.115, 7.389], [10.039, 1.159, 7.389], [1.147, 2.65, 7.389], [3.155, 4.14, 7.389], [5.163, 5.63, 7.389], [3.442, 1.656, 7.389], [5.45, 3.146, 7.389], [7.458, 4.637, 7.389], [7.744, 2.153, 7.389]]}}], "notes_on_the_results": {"notes": ["in the slab's own method the sheet's conduction edge lies at +0.06 eV from the Fermi level, so with 0.1 eV of smearing electrons enter that band and hold the Fermi level there; the electron barrier uses HSE06's edge with its spin–orbit shift, which lies at +0.19 eV from that one"]}, "run_times": ["starting structure from the learned potential PET-MAD, 2 runs (66 to 141 atoms): 48 to 67 s each on 16 vCPUs (Intel Xeon).", "r²SCAN+rVV10 relaxation in our DFT code (66 atoms): 297 s on 16 vCPUs (AMD EPYC).", "r²SCAN+rVV10 single point in our DFT code (66 atoms): 156 s on 16 vCPUs (Intel Xeon).", "r²SCAN+rVV10 single points on the whole and its two parts in our DFT code (66 atoms): 130 s on 16 vCPUs (AMD EPYC).", "r²SCAN+rVV10 relaxation in our DFT code (141 atoms): 451 s on 60 vCPUs (AMD EPYC).", "r²SCAN+rVV10 single point in our DFT code (141 atoms): 290 s on 60 vCPUs (AMD EPYC).", "r²SCAN+rVV10 single points on the whole and its two parts in our DFT code (141 atoms): 153 s on 60 vCPUs (AMD EPYC)."]}